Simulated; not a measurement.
{"formula": "CaPt3Al2", "space_group": "P6/mmm", "property": "electron–phonon coupling and superconductivity", "method": {"name": "An attempt at harmonic phonons and their coupling to the electrons by linear response in PBEsol, with spin–orbit coupling, and then at the isotropic Eliashberg equations, with an assumed μ* of 0.13, the conventional value (arXiv:cond-mat/9604124), which we take at the phonons' root mean square energy", "program": "dft"}, "notes": ["The second relaxation has no spin–orbit coupling.", "It's in PBEsol since we don't run r²SCAN's linear response with spin–orbit coupling."], "caution": "Some of these results are doubtful; see the notes after them.", "structure": {"cell": {"a": 5.596, "c": 3.899}, "sites": [["Ca", "1a", 0, 0, 0], ["Pt", "3g", 0.5, 0, 0.5], ["Al", "2c", "1/3", "2/3", 0]], "relaxed_in": "r²SCAN", "starting_structure": "a calculated one, made by putting other elements into a structure from the Materials Project or the Crystallography Open Database and relaxing it with the learned potential PET-OMat"}, "values": {"electron_phonon_coupling_lambda": null, "superconducting_temperature_K": null}, "ground_state": {"method": "r²SCAN", "program": "dft", "energy_above_hull_meV_per_atom": 9, "magnetic_order": "none"}, "notes_on_the_results": {"notes": ["No value is given. Its phonons are real at the calculated wavevectors but come out imaginary between them, as they do in a crystal that is nearly unstable, or on a mesh that is too coarse. There were 3 runs, in which the phonons' mesh, the k-points and the Fermi surface's mesh stood for supercells of the following widths. At 11, 33 and 89 Å, some phonons came out imaginary between the calculated wavevectors, and λ was 0.26. At 16, 31 and 94 Å, some phonons came out imaginary between the calculated wavevectors. At 20, 39 and 117 Å, some phonons came out imaginary between the calculated wavevectors, and λ was 0.27. No larger mesh was tried, by our limits on a calculation's memory and time.", "The run's numbers follow all the same. They may be far off.", "The DFT code relaxed the crystal again in PBEsol, where its volume is 1.1% smaller. Linear response gave its harmonic phonons and their coupling to the electrons, with spin–orbit coupling, on a mesh that stands for a supercell 20 Å wide. The electrons' smearing of 0.4 eV, with which the phonons were calculated, can hide a weak charge-density wave. For the sums over the Fermi surface, the phonons and their coupling were interpolated onto a much denser mesh.", "Coupling: λ = 0.27, with 0.24 states per eV per atom at PBEsol's Fermi level. The phonons that couple have a logarithmic mean of 11.0 meV and a root mean square of 17.9 meV, so λ⟨ω²⟩ = 88 meV². That product goes inversely as the mass of the atoms that move, so it weighs light atoms most, and compares the strength of scattering only between crystals of like masses. The highest phonon is 53.5 meV.", "Phonons under 9.6 meV give half of λ. By wavevector, the 38% of the zone that couples most strongly gives half. The three lowest of the 18 branches give 43%. By the atoms that move, Ca gives 0.03, Pt gives 0.18 and Al gives 0.06.", "Transition: the isotropic Eliashberg equations give none down to 0.1 K with an assumed repulsion of μ* = 0.13, or even 0.10.", "The coupling makes the electrons 1 + λ = 1.27 times as heavy, and with that their heat capacity over the temperature is γ = 4.35 mJ/(mol K²) per formula unit. The bands alone give a plasma energy of E = 5.0 eV and a Fermi speed of v = 0.84 × 10⁶ m/s, in the mean over directions. With no isotropic transition, no gap, penetration depth or coherence length is given.", "With an eighth of the points on the mesh for the Fermi surface, λ comes out 1% higher. The full mesh's density of states is within 3% of the converged one. These numbers are from the run at 20, 39 and 117 Å. At q = (0.5, 0, 0.5) in the reciprocal axes of the cell that is given, where a distortion would double the primitive cell, the phonons are merely interpolated, so an instability there could be missed. The usual correction of the interpolated phonons, from a finer mesh of k-points, couldn't be had, so they are interpolated plainly, which can put λ a fifth or more off."], "on_the_method": {"known_error": "In our tests on 11 heavy superconductors it gave 0.4 to 3.4 times the measured transition temperatures, and typically 0.8 times. Those runs had passed the checks that this one failed."}}, "run_times": {"this_property": ["PBEsol single point, 2 runs (6 atoms): 7 s (96 k-points) and 9 s (1,053 k-points) on 4 vCPUs (Intel Xeon).", "PBEsol relaxation, 2 runs (6 atoms): 13 s (490 k-points, 6 steps) and 17 s (1,053 k-points, 4 steps) on 4 vCPUs (Intel Xeon).", "PBEsol+SOC DFPT electron–phonon coupling with its ground state, Boltzmann resistivity and Eliashberg equations, 2 runs (6 atoms): 21 min (324 k-points, 12-point q-mesh, 6,144-point fine k- and q-mesh) and 34 min (640 k-points, 80-point q-mesh, 17,280-point fine k- and q-mesh) on 60 vCPUs (Intel Xeon).", "PBEsol+SOC DFPT electron–phonon coupling with its ground state, Boltzmann resistivity and Eliashberg equations, completed despite an imaginary phonon (6 atoms, 288 k-points, 36-point q-mesh, 7,776-point fine k- and q-mesh): 22 min on 60 vCPUs (Intel Xeon).", "Together these used 77 vCPU-hours."]}}